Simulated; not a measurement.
{"formula": "Y2Fe7", "space_group": "R-3m", "property": "Bader charges", "method": {"name": "r²SCAN, with Bader's analysis of the density", "program": "our DFT code", "known_error": "In our tests on over 100 crystals, our DFT code's and VASP's mean charges of an element differed by 0.01 e in the median, and by about 0.3 e at most, in perchlorates, where our DFT code's match a calculation with all the electrons."}, "notes": ["Sites are numbered by element in the order of the structure's list, and are given only where an element's atoms differ by 0.05 e or more.", "A Bader charge is not an oxidation state: in a salt it's usually smaller, and in an alloy it also counts how the atoms share the space.", "Our own script averages the atoms' charges, and gives any maximum of the density on a bond between two like atoms of a non-metal or metalloid to those atoms.", "Electrons between the atoms, as in an electride, count as an atom's unless the density has a maximum there.", "The remaining notes are on the crystal's structure and ground state.", "r²SCAN puts the magnetic metals Cr, Fe and Co too low in energy beside many of their compounds, so one that has been made can seem unstable, most of all where that element is among its competing phases.", "r²SCAN can give a metal moments that are too large, or that the real one lacks, and can choose the wrong order."], "structure": {"cell": {"a": 5.177, "c": 36.036}, "sites": [["Y", "6c", 0, 0, 0.3503], ["Y", "6c", 0, 0, 0.448], ["Fe", "3a", 0, 0, 0], ["Fe", "6c", 0, 0, 0.1125], ["Fe", "6c", 0, 0, 0.2214], ["Fe", "9d", 0.5, 0, 0.5], ["Fe", "18h", 0.1655, 0.8345, 0.9418]], "relaxed_in": "r²SCAN", "starting_structure": "a calculated one from the Alexandria database"}, "values": {"mean_charges_e": {"Y": 1.54, "Fe": -0.44}, "charges_of_unlike_sites_e": {"Y1": 1.43, "Y2": 1.65, "Fe1": -0.66, "Fe2": -0.37, "Fe3": -0.39, "Fe4": -0.32, "Fe5": -0.51}, "mean_basin_volumes_Å3": {"Y": 15.1, "Fe": 15.6}}, "ground_state": {"method": "r²SCAN", "program": "our DFT code", "energy_above_hull_meV_per_atom": 26, "magnetic_order": "ferrimagnetic"}, "run_times": {"this_property": ["Our DFT code, r²SCAN single point with Bader charges (18 atoms, 392 k-points, spin-polarised): 39 s on 16 vCPUs (AMD EPYC)."]}}